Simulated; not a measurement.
{"formula": "AcCuZnP2", "space_group": "P3m1", "property": "electric field gradients and quadrupole couplings", "method": {"name": "r²SCAN", "program": "dft", "known_error": "In our tests on 74 crystals, 83 quadrupole couplings of various elements lay typically 10% from the measured ones, and within 25% four times in five, though small ones can be far off."}, "notes": ["The gradients are for atoms at rest. Vzz is the tensor's principal value of largest size. A coupling is the size of eQVzz/h, for the isotope's tabulated quadrupole moment Q (Stone, IAEA, INDC(NDS)-0833, 2021). A site's number counts its element's sites in the structure's order.", "We haven't compared a gradient at Ac with measurement, so the known error doesn't cover it.", "The values leave out spin–orbit coupling."], "caution": "The crystal's structure or ground state is in some doubt; see the notes after the results.", "structure": {"cell": {"a": 4.126, "c": 6.971}, "sites": [["Ac", "1a", 0, 0, 0], ["Cu", "1b", "1/3", "2/3", 0.3511], ["Zn", "1c", "2/3", "1/3", 0.6054], ["P", "1b", "1/3", "2/3", 0.708], ["P", "1c", "2/3", "1/3", 0.2634]], "relaxed_in": "r²SCAN", "starting_structure": "a guess, made by putting other elements into another crystal's structure, and relaxing or resizing it with learned potentials"}, "values": {"sites": {"Ac": {"Vzz_1e21_V_per_m2": -6.78, "asymmetry": 0.0}, "Cu": {"Vzz_1e21_V_per_m2": 2.57, "asymmetry": 0.0, "Vzz_axis": "along c (towards a neighbouring P)", "isotope": "63Cu", "quadrupole_coupling_size_MHz": 13.6, "highest_NQR_line_MHz": 6.82}, "Zn": {"Vzz_1e21_V_per_m2": -1.37, "asymmetry": 0.0, "isotope": "67Zn", "quadrupole_coupling_size_MHz": 4.05, "highest_NQR_line_MHz": 1.21}, "P1": {"Vzz_1e21_V_per_m2": -1.72, "asymmetry": 0.0}, "P2": {"Vzz_1e21_V_per_m2": 0.23, "asymmetry": 0.0}}}, "ground_state": {"method": "r²SCAN", "program": "dft", "energy_above_hull_meV_per_atom": 15, "magnetic_order": "none"}, "notes_on_the_results": {"notes": ["By Löwdin's projections, Cu's d orbitals hold 9.74 electrons, and dxy + dx²−y² − (dxz + dyz)/2 − dz² is +0.03, with z along the axis of Vzz. These counts move charge from anions to cations, so they compare only between sites with like neighbours, and to about 0.03 electron. A positive imbalance makes Vzz more positive, but uneven p orbitals, which aren't counted, often outweigh it.", "The remaining notes are on the crystal's structure and ground state.", "In r²SCAN, a gap as narrow as this crystal's is often half the real one, or less."]}, "run_times": {"this_property": ["r²SCAN single point with electric field gradients (5 atoms, 450 k-points): 46 s on 4 vCPUs (Intel Xeon).", "r²SCAN single point (5 atoms, 450 k-points): 44 s on 4 vCPUs (Intel Xeon).", "Together these used 6.0 vCPU-minutes."]}}